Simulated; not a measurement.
{"formula": "Ni2Pt6Ga", "space_group": "C2/m", "property": "plasma frequency and Fermi velocity", "method": {"name": "r²SCAN", "program": "The DFT code and BoltzTraP2 26.3.1", "known_error": "In our tests on 28 metals, its plasma frequencies missed the measured ones by 13% in the median and were mostly too high, most of all in the magnets Fe and FeSn, at 1.7 and 2.6 times the measured."}, "notes": ["BoltzTraP2 interpolated the bands from 4004 irreducible k-points. The sums over the Fermi surface are at 300 K, without spin–orbit coupling. The plasma frequency is Drude's, unscreened. All electrons are taken to have one mean free path λ, which isn't calculated. Correlations that make electrons heavier are left out.", "These are the figures of the magnetic order that is given, and can change much with that order.", "The remaining notes are on the crystal's structure and ground state.", "r²SCAN can give a metal moments that are too large, or that the real one lacks, and can choose the wrong order."], "values": {"plasma_frequency_eV": 3.76, "rms_fermi_velocity_1e5_m_per_s": 3.56, "resistivity_times_mean_free_path_1e-16_ohm_m2": 14.4, "lowest_plasma_frequency_eV": 3.5, "highest_plasma_frequency_eV": 4.01, "resistivity_times_mean_free_path_along_best_axis_1e-16_ohm_m2": 13.2, "resistivity_times_mean_free_path_along_worst_axis_1e-16_ohm_m2": 16.8, "spin_polarisation_of_current_percent": 28}, "structure": {"cell": {"a": 8.481, "b": 3.894, "c": 8.064, "beta": 105.42}, "sites": [["Ni", "4i", 0.3237, 0, 0.7689], ["Pt", "4i", 0.0057, 0, 0.3179], ["Pt", "4i", 0.3362, 0, 0.4466], ["Pt", "4i", 0.339, 0, 0.1004], ["Ga", "2a", 0, 0, 0]], "relaxed_in": "r²SCAN", "starting_structure": "a calculated one from the Alexandria database"}, "ground_state": {"method": "r²SCAN", "program": "dft", "energy_above_hull_meV_per_atom": 26, "magnetic_order": "ferromagnetic"}, "notes_on_the_results": {"notes": ["The plasma frequency is 4.01 eV at 9° from [10−1], 3.75 along b and 3.50 at 6° from [101], with a root mean square of 3.76.", "The resistivity times λ is 13.2 × 10⁻¹⁶ Ω m² at 2° from [10−1], 13.6 along b and 16.8 along [101], with a harmonic mean of 14.4.", "The mean plasma frequency is 3.01 eV for the majority spin and 2.26 eV for the minority spin, which add in squares. In these sums the two spins have 0.23 and 0.38 states per eV and atom, with root-mean-square velocities of 4.67 and 2.70 × 10⁵ m/s. With one relaxation time, the current's spin polarisation is 28%, in favour of the majority spin.", "The remaining notes are on the crystal's structure and ground state.", "Another structure of this formula, one from Alexandria in space group P4_2/mnm, lies 9 meV per atom below the crystal."]}, "run_times": {"this_property": ["r²SCAN single point with band energies, 16 runs (9 atoms, 784 k-points, spin-polarised): from 31 s (bands at 432 k-points) to 47 s (bands at 501 k-points) on 16 vCPUs, summing to 9.8 min.", "BoltzTraP2, band interpolation and Boltzmann transport, 3 runs (9 atoms): from 10 s (14 bands, 164 irreducible k-points) to 17 s (14 bands, 1,214 irreducible k-points) on 4 vCPUs (AMD EPYC), summing to 37 s.", "BoltzTraP2, band interpolation and Boltzmann transport (9 atoms, 15 bands, 4,004 irreducible k-points): 49 s on 32 vCPUs (Intel Xeon).", "Together these used 3.1 vCPU-hours."]}}